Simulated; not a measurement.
{"formula": "Ba9Ga4", "space_group": "I4/m", "property": "relaxed structure and formation energy", "method": {"name": "r²SCAN", "program": "dft", "known_error": "On alloys and other crystals with few anions or none in our tests, it missed measured formation enthalpies by 0.05 eV per atom and volumes by 1.5% on average. Its competing phases and elements may have used any of our builds. Put on one zero, their energies agreed within 0.13 meV per atom in nine of ten, but about one magnetic run in fifty ended in another state."}, "notes": ["A learned potential took the relaxation's first steps, and DFT finished it. No distortion of lower symmetry was looked for, except any that an order of spins or orbitals brings, so the crystal may be unstable against one.", "The hull is built from a list of measured and predicted phases of these elements, in the same method. Most of those were relaxed by a learned potential and then loosely by DFT, which in a few left the potential's cell as it was.", "The states at the Fermi level are averaged over about 0.1 eV.", "A label such as Ba1 counts that element's sites, in the structure's order.", "The formation energy is relative to bcc Ba and α-Ga.", "Our list of phases has no other structure of this formula, so none was compared."], "caution": "Some of these results are doubtful; see the notes after them.", "structure": {"cell": {"a": 13.671, "c": 5.776}, "sites": [["Ba", "2a", 0, 0, 0], ["Ba", "8h", 0.1134, 0.3688, 0], ["Ba", "8h", 0.3129, 0.6161, 0], ["Ga", "8h", 0.0992, 0.7598, 0]], "relaxed_in": "r²SCAN", "before_relaxation": {"source": "a guess, made by putting other elements into another crystal's structure, and relaxing or resizing it with learned potentials", "space_group": "I4/m", "cell": {"a": 13.679, "c": 5.822}, "sites": [["Ba", "2a", 0, 0, 0], ["Ba", "8h", 0.1128, 0.3677, 0], ["Ba", "8h", 0.312, 0.6163, 0], ["Ga", "8h", 0.1035, 0.7572, 0]]}}, "values": {"formation_energy_eV_per_atom": -0.286, "energy_above_hull_meV_per_atom": 23, "cohesive_energy_eV_per_atom": 2.57, "band_gap_eV": 0.0, "states_at_fermi_level_per_eV_per_atom": 1.24, "unenhanced_sommerfeld_coefficient_mJ_per_K2_per_mol_of_atoms": 2.92, "density_g_per_cm3": 4.66, "volume_Å3_per_atom": 41.52, "magnetic_order": "ferromagnetic", "kind_of_order_is_decided_in_this_method": false, "net_moment_μB_per_formula_unit": 0.48, "dimensions_of_bonding": 3, "is_polar": false, "nearest_neighbours_Å": {"Ba–Ga": 3.4}, "neighbours": {"Ba1": "4 Ga at 3.55 Å and 8 Ba at 4.17 Å [cuboctahedron]", "Ba2": "4 Ga (1 at 3.40, 2 at 3.54 and 1 at 4.07 Å) and 8 Ba (3 at 3.78 to 3.81 and 5 at 4.34 to 4.42 Å)", "Ba3": "5 Ga (1 at 3.52, 2 at 3.56 and 2 at 4.19 Å) and 8 Ba at 3.78 to 4.34 Å", "Ga": "10 Ba (7 at 3.40 to 3.56 and 3 at 4.07 to 4.19 Å)"}, "lowest_mixture_of_other_formulas": [{"formula": "Ba8Ga7", "space_group": "P2_13", "share_of_atoms": 0.659, "formation_energy_eV_per_atom": -0.468, "structure_is_from": "the Materials Project"}, {"formula": "Ba", "share_of_atoms": 0.341}], "energy_above_that_mixture_meV_per_atom": 23}, "notes_on_the_results": {"notes": ["The relaxed crystal is itself among the listed phases, one built by analogy with a form of Ba₉In₄.", "The magnetic order is undecided, since the lowest states are too close to rank with confidence. DFT often gives a metal weak moments that the real one lacks, so this one's may not be real."]}, "run_times": {"relaxation_and_ground_state": ["The learned potential PET-MAD, first guess at the structure, which DFT may not use (13 atoms): 16 s on 4 vCPUs (Intel Xeon).", "r²SCAN single point, 2 runs (13 atoms): 18 s (81 k-points, light settings) and 39 s (24 k-points, spin-polarised) on 4 vCPUs (Intel Xeon).", "r²SCAN single point, 13 runs (spin-polarised, light settings): from 10 s to 2.6 min (both of those: 13 atoms, 81 k-points) on 16 vCPUs, summing to 14 min.", "r²SCAN relaxation, 3 runs (13 atoms): from 16 s (160 k-points, 3 steps) to 89 s (81 k-points, spin-polarised, 6 steps) on 16 vCPUs, summing to 2.1 min.", "r²SCAN single point with band energies (13 atoms, 160 k-points, bands at 79 k-points, spin-polarised): 1.7 min on 16 vCPUs (Intel Xeon).", "Together these used 4.9 vCPU-hours."]}}